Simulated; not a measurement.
{"formula": "ReP4", "space_group": "Pbca", "property": "refractive index and optical absorption", "method": {"name": "r²SCAN by independent particles, moved to HSE06's gap, without excitons, local fields, phonons or spin–orbit coupling", "program": "dft", "known_error": "In our tests on 54 crystals with direct gaps over 1.2 eV, it missed the refractive index measured below the gap by 3% on average, while Abbe numbers were about a quarter too high, and absorption near the edge was often only half the measured."}, "notes": ["If p, d or f levels of Re form a band edge, spin–orbit coupling mixes them, which can brighten a weak or forbidden transition, though not one that parity forbids, and can shrink the spread between polarisations.", "The onsets share the error of HSE06's gap. In our tests on 150 semiconductors to which it gave 1 to 4 eV, HSE06 missed the measured gap by 0.3 eV on average, and was up to about 1 eV too narrow in ionic ones."], "caution": "Some of these results are doubtful; see the notes after them.", "values": {"refractive_index_at_long_wavelengths": 3.83, "electronic_permittivity": 14.7, "refractive_index_at_589_nm": 4.6, "refractive_index_at_589_nm_by_polarisation": {"along a": 4.32, "along b": 4.86, "along c": 4.61}, "birefringence_at_long_wavelengths": 0.17, "birefringence_at_589_nm": 0.536, "abbe_number": null, "onset_of_direct_absorption_at_1_per_μm_eV": 1.78, "onset_above_band_gap_eV": 0.35, "onset_of_direct_absorption_at_10_per_μm_eV": 2.16, "direct_absorption_at_589_nm_per_μm": 7.3, "efficiency_of_an_ideal_solar_cell_0.5_μm_thick_by_direct_absorption_percent": 23.5}, "structure": {"cell": {"a": 6.252, "b": 9.267, "c": 10.877}, "sites": [["Re", "8c", 0.1219, 0.1095, 0.0757], ["P", "8c", 0.0007, 0.2086, 0.4303], ["P", "8c", 0.0618, 0.2169, 0.7355], ["P", "8c", 0.1885, 0.5524, 0.7381], ["P", "8c", 0.2435, 0.5435, 0.4185]], "relaxed_in": "r²SCAN", "starting_structure": "a calculated one from the Materials Project"}, "ground_state": {"method": "r²SCAN", "program": "dft", "energy_above_hull_meV_per_atom": 0, "magnetic_order": "none"}, "notes_on_the_results": {"notes": ["Every transition is moved up by 0.51 eV, which makes the least direct gap 1.49 eV, as in HSE06. The band gap in HSE06 is 1.43 eV, and without phonons nothing is absorbed between the two.", "The transition across r²SCAN's least direct gap, at Γ, is forbidden or nearly so: its Kane energy 2|p|²/m is under 0.01 eV. The first transition at that point whose mean Kane energy is 1 eV or more lies 1.12 eV higher.", "Some polarisation reaches 1 per μm at 1.57 eV, and at 1.83 eV all of them do, a spread of 0.26 eV. By axis, it is first reached at 1.57 eV along a, 1.82 eV along b and 1.83 eV along c.", "Up to 8 eV, the mean ε₂, smoothed by 0.1 eV, has a peak of 22 at 5.5 eV.", "Light of 589 nm lies above the direct gap, so the index there is the real part of a complex one, which we haven't tested and which can change fast with the wavelength. The mean index rises by 0.1708 from 656 to 486 nm, for an Abbe number of 21.1, which doesn't count, since the crystal absorbs at or near those wavelengths.", "Sunlight (AM1.5G) offers 31.8 mA/cm² above the band gap of 1.43 eV, of which a film 500 nm thick on a mirror, with no reflection at its front, absorbs 22.7 by direct transitions. With only the radiative loss of a perfect absorber with that gap, a film's efficiency would be 23.5%.", "Spin–orbit coupling, which is left out, narrows the least direct gap by 0.06 eV, and may move the onsets by as much.", "The remaining notes are on the crystal's structure and ground state.", "At its size, the gap in r²SCAN is typically 20 to 40% too narrow, by our tests, and can be under half the real one."]}, "run_times": {"this_property": ["HSE06 single point with band energies (40 atoms, 45 k-points, bands at 10 k-points): 58 s on 32 vCPUs (AMD EPYC).", "r²SCAN single point with independent-particle optics (40 atoms, 48 k-points, 12-point k-mesh for the optics, 309 bands, k·p interpolation between the k-points): 58 s on 16 vCPUs (AMD EPYC).", "r²SCAN single point with independent-particle optics (40 atoms, 48 k-points, 1 k-point for the optics, 93 empty bands): 28 s on 16 vCPUs (AMD EPYC).", "Together these used 54 vCPU-minutes."]}}